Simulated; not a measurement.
{"formula": "BaTiO3", "space_group": "Amm2", "property": "point defect", "of": {"defect": "Cl on O's site", "site": ["O", "4e", 0.5, 0.243, 0.2713]}, "method": {"name": "r²SCAN supercell at one k-point, searched from several starting structures in PBEsol, relaxed in VASP, given its energies by single points in our DFT code, corrected for its size, and set against HSE06's band edges, with VASP's changes of energy in a larger supercell of 130 atoms", "program": "VASP 6.6.1 for the supercells' structures, with our DFT code for their energies, our DFT code for the band edges and the permittivity, and pydefect 0.10.1 for the correction", "known_error": "Twenty donors' levels were 0.15 eV from measured ones on average, but the seven deeper than 0.1 eV were 0.4 off and the worst 1.4; formation energies were 0.5 eV off for Schottky and Frenkel pairs, nearly all in halides, and a like calculation of neutral oxygen vacancies was 0.8 eV off; those tests had no larger supercell. All those tests but the oxygen vacancies' had VASP's energies for the supercells, and not our DFT code's. The cells weren't relaxed again in our DFT code, which would usually change the energies only slightly."}, "notes": ["Only the nearest neighbours are listed, so longer bonds may be left out. An element's sites are numbered in the order in which the structure lists them. In such a compound of Ti, HSE06's gap may be too wide as well as too narrow, and the levels' depths err with it. The edges' error also passes into the formation energies of charged states, and of those with a shallow or localised carrier.", "The remaining notes are on the crystal's structure and ground state.", "The gap in r²SCAN is typically 20 to 30% too narrow, by our tests."], "caution": "Some of these results are doubtful; see the notes after them.", "values": {"host_band_gap_eV": 3.75, "stable_charges": [1, 0], "further_charges_may_be_stable": true, "transition_levels": [{"charges": "+1/0", "above_valence_band_eV": 3.48, "below_conduction_band_eV": 0.27}], "formation_energy_with_fermi_level_at_valence_band_top_eV": {"+1": -1.22, "0": 2.25}, "formation_energy_with_fermi_level_in_mid_gap_eV": 0.65, "growth_for_these_energies": {"favours_the_defect": "most", "chemical_potentials_from_elements_at_0_K_eV": {"Cl": -3.54, "O": -4.83}, "in_equilibrium_with": ["solid BaCl₂ from the Materials Project", "solid TiO from the Materials Project"]}, "unpaired_electrons": {"+1": 0, "0": 1}}, "structure": {"cell": {"a": 3.963, "b": 5.716, "c": 5.749}, "sites": [["Ba", "2a", 0, 0, 0], ["Ti", "2b", 0.5, 0, 0.4844], ["O", "2a", 0, 0, 0.5181], ["O", "4e", 0.5, 0.243, 0.2713]], "relaxed_in": "r²SCAN", "starting_structure": "a measured one from the Crystallography Open Database"}, "ground_state": {"method": "r²SCAN", "program": "our DFT code", "energy_above_hull_meV_per_atom": 0, "magnetic_order": "none"}, "notes_on_the_results": {"notes": ["By its imaginary polar vibration the perfect crystal would distort at 0 K, and these numbers are for the undistorted form.", "Charges from +1 to −1 were calculated, in a supercell of 60 atoms whose images lie 9.8 Å apart. There, at one mean-value k-point, away from Γ, VASP relaxed 17 defect structures with PBEsol, and then, with r²SCAN, the best at each charge that the defect held. A relaxation stops, often at its first step in the second functional, once it is predicted to gain under 4 meV more in the first or 8 meV in the second, and that gain is counted. One that runs out of steps may have up to 50 meV left. The size correction (after Kumagai and Oba) uses a static permittivity taken as 22 to over 200 by axis. In our DFT code's perturbation theory with r²SCAN a polar vibration is imaginary, at 74i cm⁻¹, so the crystal has no static permittivity of its own, and that vibration is taken as real and very soft. Each of two sites of O had its own search through the charges. The numbers here are for the site O2, on which the defect costs least in r²SCAN, to within 0.05 eV, at a charge of 0.", "Aligned by the mean electrostatic potential, HSE06's valence-band top lies 0.71 eV below r²SCAN's, and its conduction-band bottom 0.42 eV above r²SCAN's, whose gap is 2.62 eV with the supercell's settings. Unless it is said below, a deep level stays put while those edges move, so its depth changes by that edge's shift.", "The formation energies and levels are from single points in our DFT code with r²SCAN, at the same k-point, on the structures that VASP relaxed: the perfect cell's and the defect's at a charge of +1, and also as the trapped electron distorts it. The elements' energies are our DFT code's too, as the chemical potentials are. The structures, the spins, the orbitals that decide which states count, the changes in the larger supercell and the relaxation that follows a capture are VASP's. So are r²SCAN's own gap and band edges above. Any other structure's energy is VASP's, plus the two codes' difference at the nearest of those charges.", "With r²SCAN, VASP also relaxed the states that are stable or nearly so in a larger supercell, of 130 atoms whose images lie 12.6 Å apart, and corrected them likewise. That changed their energies by −0.07 eV at +1 and −0.16 eV at 0 with the electron trapped. The results include those changes, while the structures, the relaxation that follows a capture and any other state's energy are the first cell's. Counting from the valence-band top, the first cell alone gave (+1/0) at 3.56 eV.", "At the level (+1/0) the electron is localised on and around one Ti (one with 1 Cl and 5 O neighbours), though it is at the point of spreading. Its energy is taken from the orbital that it fills, in the distorted cell with that orbital empty, since r²SCAN would spread it out, and moves with the conduction-band bottom from r²SCAN to HSE06. It isn't known whether the defect can turn negative, since no starting structure put a second electron into the first one's distortion.", "At a charge of +1, it has 2 Ti at 2.35 Å and 4 Ba at 2.89 to 2.97 Å, where O had 2 Ti at 1.85 to 2.21 Å and 4 Ba at 2.80 to 2.88 Å. At a charge of 0 the defect has the localised electron. 45% of its orbital is on one Ti, with 26% in all on two more Ti nearby. The first Ti's 5 bonds to O, of 1.82 to 2.20 Å, change by between −0.05 and +0.11 Å, and its bond to Cl, of 2.34 Å, shortens by 0.03 Å.", "At a charge of 0 the defect can capture a hole from the valence-band top, which frees 3.48 eV. Its luminescence isn't settled, since no structure was found in which the atoms are at rest and the carrier is still tightly trapped in the same way. The hole is taken from its band's edge, though by this method it first traps itself in this crystal, by 0.31 eV, which would lower the zero-phonon line by as much.", "At a charge of −1 the extra electrons spread widely from each of the search's usual starting structures that settled in PBEsol, whose conduction band lies too low. So four distorted starting structures were relaxed again at a k-point where that band lies 0.16 eV higher. None gave a settled structure with those electrons localised in the gap. A DX centre isn't ruled out.", "The levels on the other site are only for information, and are from r²SCAN's energies in the first supercell, counted from HSE06's valence-band top. On O1 it costs 0.24 eV more in mid-gap, and has (+1/0) at 3.64 eV.", "Cl₂ and O₂ are taken as no richer than at 1000 K and 1 bar, and all else is at 0 K. With the Fermi level less than 1.22 eV above the valence-band top its energy is below zero, so it would form until it had pushed the Fermi level back."]}, "run_times": {"this_property": ["Our DFT code, r²SCAN single point, 5 runs: from 5 s (5 atoms, 128 k-points) to 23 s (60 atoms, 1 k-point, charged cell) on 4 vCPUs, summing to 73 s.", "Our DFT code, HSE06 single point with band energies (5 atoms, 128 k-points, bands at 1 k-point): 14 s on 16 vCPUs (AMD EPYC).", "Our DFT code, r²SCAN single point with band energies, 2 runs (5 atoms, 250 k-points): 5 s (bands at 4 k-points) and 5 s (bands at 22 k-points) on 4 vCPUs (AMD EPYC).", "Our DFT code, r²SCAN DFPT Γ-point phonons, permittivity and Born charges with their ground state (5 atoms, 128 k-points, further k-points of its own for the field's response): 18 s on 4 vCPUs (AMD EPYC).", "pydefect, finite-size charge corrections, 28 runs: 2 to 5 s each on 4 vCPUs (AMD EPYC), summing to 77 s.", "Its runs, timed or not, include those on the perfect crystal, and any on an element, but not those behind its hull of competing phases."]}}